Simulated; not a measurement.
{"material": "Mg₂Er on Ge(110)", "family": "metallic compounds on silicon and germanium", "design": {"semiconductor": "Ge", "face": "(110)", "contact": "Mg2Er"}, "name": "Mg₂Er on Ge(110)", "semiconductor": "Ge", "semiconductor_face": "(110)", "contact": "Mg2Er", "contact_structure": "relaxed from COD 1524755", "contact_space_group": "P6_3/mmc", "spin": "none, so any magnetic order is left out", "terminating_element": null, "segregated_element": null, "method": "Periodic cells of alternating semiconductor and contact, each with two interfaces and its own orientation of the contact, which takes the strain. The learned potential PET-MAD chose each cell's endings and arrangement. Our DFT code then relaxed all but the semiconductor's middle in r²SCAN (PAW, 480 eV). A barrier joins r²SCAN's Fermi level to the bulk's HSE06 band edges through the electrostatic potential in that middle, with spin–orbit coupling in the valence edge. It and the interface energy are means of the cell's two interfaces. The interface energy is against the bulk semiconductor and the strained contact, whose strain energy is the learned potential's, at the chemical potentials given, which are in the middle of any range that is left free, and against the pure element for any added atoms. That with no reservoir has each cell at the potentials that favour it least, of those that the two crystals allow. A relaxation has settled once its forces are under 0.12 eV/Å and the next step promises under 0.03 eV, or once they are under 0.35 eV/Å and two steps have gained under 0.03 eV.", "check_against_measurements": {"summary": "This method failed its comparison with measurements on such contacts. Against published barriers of 12 compound contacts on Si and Ge, half of them sputtered nitrides and most with one reading, it was 0.30 eV off (root mean square). The difference between two contacts was 0.36 eV off, which is worse than the 0.26 eV of predicting none, and had the right sign in only 7 of 18 pairs that differ by 0.2 eV or more. Three of the nitrides, including the worst miss, had an amorphous layer at the interface, which the calculation lacks, but it fails without them too. SiGe and interface energies are unchecked. So these values are this method's, and aren't known to be a real contact's.", "properties": {}}, "known_limit": "In the comparison with measurements, six of the seven contacts on Ge whose electron barriers were calculated under 0.35 eV measure 0.49 to 0.60 eV. So a low calculated electron barrier on Ge, or a high one for holes, is probably not a real contact's. Where our DFT code holds a lanthanide's 4f shell in the core, it uses pslibrary's PAW files with an added f projector. That projector was set by agreement with VASP, so a repeat in VASP isn't wholly independent.", "notes": ["the 4f electrons of Er are held in the core, as for a trivalent atom", "every interface is clean and at 0 K; the search lets the outer 3 to 4 Å of each crystal mix, which for a reactive metal can take up most or all of the contact, as that may be only 11 Å thick", "the search is short and can miss the lowest arrangement, and the barriers have no image lowering or band bending", "the k-mesh is shifted to leave out the zone's centre, so states at a band's very edge aren't sampled; a negative barrier means that the Fermi level lies in the band, and its size is rough", "VASP supplied the band edges' small steps from the k-mesh to the true extrema, and the spin–orbit shift", "the learned potential was given Y in place of Er"], "caution": "Some of these results are doubtful; see the notes after them.", "electron_barrier_eV": 0.66, "hole_barrier_eV": -0.01, "hse06_band_gap_eV": 0.65, "interface_energy_J_per_m2": -1.26, "interface_energy_with_no_reservoir_J_per_m2": -1.17, "values_are": "means over the cells", "cells_without_a_result": 0, "barrier_standard_error_eV": 0.14, "barrier_standard_error_is": "from the 0.14 eV by which such a contact's cells usually scatter", "chemical_potentials_against_the_elements_eV": {"Ge": 0.0, "Mg": -0.06, "Er": -0.13}, "cells": [{"contact_face": "(10-10)", "contact_strains_percent": [2.9, -5.4], "area_angstrom2": 113.9, "formula": "Er28Ge140Mg36", "electron_barrier_eV": 0.66, "hole_barrier_eV": -0.01, "interface_energy_J_per_m2": -1.26, "depth_of_the_deepest_atom_whose_bonding_differs_from_the_bulks_angstrom": 4.0, "k_mesh": [6, 2, 1], "largest_force_eV_per_angstrom": 0.111, "relaxation_settled": true, "thickest_mixed_layer_angstrom": 6.1, "contact_atoms": 64, "contact_atoms_over_3.6_angstrom_from_the_semiconductors": 22, "structure_from_the_learned_potential": {"lattice_angstrom": [[0.0, 5.676, 0.0], [-20.067, 0.0, 0.0], [-7.009, -1.774, 41.804]], "species": ["Mg", "Mg", "Mg", "Mg", "Mg", "Er", "Er", "Mg", "Er", "Er", "Ge", "Ge", "Ge", "Ge", "Ge", "Ge", "Ge", "Ge", "Er", "Er", "Ge", "Er", "Er", "Er", "Ge", "Er", "Mg", "Ge", "Mg", "Ge", "Ge", "Ge", "Ge", "Ge", "Ge", "Ge", "Ge", "Ge", "Ge", "Ge", "Ge", "Ge", "Ge", "Ge", "Ge", "Ge", "Ge", "Ge", "Ge", "Ge", "Ge", "Ge", "Ge", "Ge", "Ge", "Ge", "Ge", "Ge", "Ge", "Ge", "Ge", "Ge", "Ge", "Ge", "Ge", "Ge", "Ge", "Ge", "Ge", "Ge", "Ge", "Ge", "Ge", "Ge", "Ge", "Ge", "Ge", "Ge", "Ge", "Ge", "Ge", "Ge", "Ge", "Ge", "Ge", "Ge", "Ge", "Ge", "Ge", "Ge", "Ge", "Ge", "Ge", "Ge", "Ge", "Ge", "Ge", "Ge", "Ge", "Ge", "Ge", "Ge", "Ge", "Ge", "Ge", "Ge", "Ge", "Ge", "Ge", "Ge", "Ge", "Ge", "Ge", "Ge", "Ge", "Ge", "Ge", "Ge", "Ge", "Ge", "Ge", "Ge", "Ge", "Ge", "Ge", "Ge", "Ge", "Ge", "Ge", "Ge", "Ge", "Ge", "Ge", "Ge", "Ge", "Ge", "Ge", "Ge", "Mg", "Mg", "Er", "Ge", "Ge", "Ge", "Ge", "Ge", "Ge", "Ge", "Ge", "Er", "Ge", "Er", "Er", "Ge", "Ge", "Ge", "Er", "Ge", "Er", "Ge", "Ge", "Ge", "Ge", "Mg", "Ge", "Ge", "Ge", "Er", "Er", "Er", "Mg", "Er", "Mg", "Mg", "Mg", "Mg", "Mg", "Mg", "Mg", "Mg", "Mg", "Mg", "Mg", "Mg", "Er", "Er", "Er", "Er", "Mg", "Mg", "Mg", "Mg", "Er", "Er", "Er", "Er", "Mg", "Mg", "Mg", "Mg", "Mg", "Mg", "Mg", "Mg"], "cartesian_positions_angstrom": [[-19.533, -0.082, -18.455], [-9.426, 2.768, -18.315], [-9.423, 5.677, -18.314], [-19.53, 2.692, -17.962], [-14.618, 4.104, -17.596], [-2.479, 1.386, -17.526], [-12.48, 1.424, -17.367], [-4.532, 4.331, -17.334], [-16.53, 1.131, -17.365], [-6.706, 1.483, -16.852], [-7.44, 4.311, -16.842], [-17.349, 4.017, -16.855], [-1.555, 4.347, -16.735], [-9.919, 1.33, -15.921], [-12.648, 4.016, -15.768], [-14.33, 0.33, -15.534], [-3.998, 2.574, -15.398], [-18.263, 2.325, -15.197], [-9.828, 4.14, -15.081], [-19.333, 5.236, -15.031], [-0.92, 2.484, -15.02], [-15.451, 3.33, -14.549], [-6.063, 4.289, -14.303], [-2.744, 0.156, -14.115], [-5.666, 1.385, -13.992], [-12.104, 1.311, -13.81], [-8.39, 1.217, -13.722], [-15.605, 0.685, -13.463], [-18.266, 2.972, -12.457], [-0.333, 4.619, -12.391], [-11.906, 4.431, -12.283], [-1.98, 2.728, -12.282], [-8.103, 4.326, -12.186], [-10.024, 2.772, -12.1], [-4.003, 4.193, -12.053], [-13.924, 2.888, -12.034], [-15.985, 4.392, -11.961], [-6.009, 2.756, -11.878], [-18.105, 1.498, -10.231], [-20.06, 5.648, -10.142], [-1.95, 1.458, -10.106], [-12.008, 5.656, -10.083], [-3.933, 5.643, -10.063], [-8.064, 5.646, -10.064], [-10.039, 1.457, -10.01], [-14.004, 1.458, -10.016], [-16.084, 0.098, -9.958], [-6.009, 1.315, -9.937], [-18.088, 2.783, -8.099], [0.006, 4.272, -8.075], [-1.984, 2.826, -8.05], [-12.038, 4.283, -8.037], [-3.978, 4.26, -8.028], [-8.032, 4.25, -8.031], [-6.005, 2.848, -8.012], [-16.086, 4.247, -8.024], [-10.043, 2.854, -7.999], [-14.042, 2.866, -8.009], [-14.047, 1.419, -6.02], [-10.033, 1.419, -6.02], [-6.02, 1.419, -6.02], [-2.007, 1.419, -6.02], [-18.06, 1.419, -6.02], [-12.04, 0.0, -6.02], [-8.027, 0.0, -6.02], [-4.013, 0.0, -6.02], [0.0, 0.0, -6.02], [-16.053, 0.0, -6.02], [-12.04, 4.257, -4.013], [-8.027, 4.257, -4.013], [-4.013, 4.257, -4.013], [0.0, 4.257, -4.013], [-16.053, 4.257, -4.013], [-10.033, 2.838, -4.013], [-6.02, 2.838, -4.013], [-2.007, 2.838, -4.013], [-18.06, 2.838, -4.013], [-14.047, 2.838, -4.013], [-10.033, 1.419, -2.007], [-6.02, 1.419, -2.007], [-2.007, 1.419, -2.007], [-18.06, 1.419, -2.007], [-14.047, 1.419, -2.007], [-8.027, 0.0, -2.007], [-4.013, 0.0, -2.007], [0.0, 0.0, -2.007], [-16.053, 0.0, -2.007], [-12.04, 0.0, -2.007], [-8.027, 4.257, 0.0], [-4.013, 4.257, 0.0], [0.0, 4.257, 0.0], [-16.053, 4.257, 0.0], [-12.04, 4.257, 0.0], [-6.02, 2.838, 0.0], [-2.007, 2.838, 0.0], [-18.06, 2.838, 0.0], [-14.047, 2.838, 0.0], [-10.033, 2.838, 0.0], [-6.02, 1.419, 2.007], [-2.007, 1.419, 2.007], [-18.06, 1.419, 2.007], [-14.047, 1.419, 2.007], [-10.033, 1.419, 2.007], [-4.013, 0.0, 2.007], [0.0, 0.0, 2.007], [-16.053, 0.0, 2.007], [-12.04, 0.0, 2.007], [-8.027, 0.0, 2.007], [-4.013, 4.257, 4.013], [0.0, 4.257, 4.013], [-16.053, 4.257, 4.013], [-12.04, 4.257, 4.013], [-8.027, 4.257, 4.013], [-2.007, 2.838, 4.013], [-18.06, 2.838, 4.013], [-14.047, 2.838, 4.013], [-10.033, 2.838, 4.013], [-6.02, 2.838, 4.013], [-2.007, 1.419, 6.02], [-18.06, 1.419, 6.02], [-14.047, 1.419, 6.02], [-10.033, 1.419, 6.02], [-6.02, 1.419, 6.02], [0.0, 0.0, 6.02], [-16.053, 0.0, 6.02], [-12.04, 0.0, 6.02], [-8.027, 0.0, 6.02], [-4.013, 0.0, 6.02], [-16.093, 4.221, 7.964], [-11.816, 4.373, 8.102], [-18.109, 2.807, 8.066], [-6.007, 2.838, 8.032], [-13.925, 2.944, 8.068], [-8.067, 4.214, 8.028], [-0.111, 4.219, 8.132], [-2.103, 2.717, 8.079], [-9.999, 2.643, 8.198], [-3.989, 4.346, 8.131], [-13.783, 0.267, 8.76], [-3.135, 0.792, 9.822], [-10.96, 0.878, 10.441], [-15.993, 5.608, 10.034], [-8.107, 5.43, 10.15], [-17.781, 1.788, 10.299], [-6.392, 1.468, 10.18], [-2.417, 3.46, 10.827], [-0.589, 5.249, 10.434], [-13.679, 2.228, 10.668], [-11.811, 3.77, 11.23], [-5.415, 4.093, 11.02], [-15.955, 3.322, 11.098], [-9.12, 3.731, 12.264], [-18.159, 5.287, 12.146], [-4.834, 1.015, 12.227], [-2.841, 3.735, 13.329], [-0.383, 3.579, 12.709], [-13.902, 5.389, 12.593], [-9.952, 1.071, 13.172], [-1.793, 0.912, 12.883], [-6.585, 2.639, 13.333], [-16.211, 1.238, 13.461], [-16.155, 3.687, 13.533], [-12.222, 2.358, 13.506], [-6.38, 5.343, 14.26], [-9.198, 5.113, 14.863], [-19.645, 5.405, 14.741], [-3.596, 5.429, 14.962], [-18.516, 2.458, 14.909], [-4.496, 2.462, 15.288], [-8.383, 2.329, 15.482], [-16.684, 5.337, 15.487], [-14.492, 2.389, 15.428], [-1.474, 3.824, 16.055], [-11.429, 0.946, 16.042], [-11.434, 3.738, 16.086], [-1.465, 1.047, 16.383], [-8.952, 5.234, 17.465], [-19.006, 5.188, 17.369], [-13.92, 5.235, 17.199], [-3.952, 5.13, 17.512], [-16.45, 3.778, 18.082], [-6.478, 3.735, 18.102], [-16.446, 0.984, 18.165], [-6.406, 0.98, 18.071], [-13.289, 2.399, 18.933], [-3.28, 2.311, 19.007], [-9.581, 2.385, 19.013], [-19.625, 2.362, 18.979], [-11.482, 5.234, 18.994], [-1.407, 5.169, 19.042], [-16.488, 2.428, 20.738], [-6.467, 2.314, 20.72], [-14.581, 5.257, 20.731], [-4.615, 5.121, 20.735], [-18.322, 5.243, 20.822], [-8.299, 5.201, 20.744], [-11.413, 3.854, 21.628], [-1.44, 3.81, 21.639], [-11.459, 0.96, 21.647], [-1.36, 0.916, 21.602], [-8.97, 2.351, 22.381], [-18.969, 2.445, 22.598], [-13.924, 2.426, 22.374], [-3.961, 2.261, 22.287]]}, "structure_relaxed_in_r2scan": {"lattice_angstrom": [[0.0, 5.676, 0.0], [-20.067, 0.0, 0.0], [-6.969, -1.709, 41.638]], "species": ["Mg", "Mg", "Mg", "Mg", "Mg", "Er", "Er", "Mg", "Er", "Er", "Ge", "Ge", "Ge", "Ge", "Ge", "Ge", "Ge", "Ge", "Er", "Er", "Ge", "Er", "Er", "Er", "Ge", "Er", "Mg", "Ge", "Mg", "Ge", "Ge", "Ge", "Ge", "Ge", "Ge", "Ge", "Ge", "Ge", "Ge", "Ge", "Ge", "Ge", "Ge", "Ge", "Ge", "Ge", "Ge", "Ge", "Ge", "Ge", "Ge", "Ge", "Ge", "Ge", "Ge", "Ge", "Ge", "Ge", "Ge", "Ge", "Ge", "Ge", "Ge", "Ge", "Ge", "Ge", "Ge", "Ge", "Ge", "Ge", "Ge", "Ge", "Ge", "Ge", "Ge", "Ge", "Ge", "Ge", "Ge", "Ge", "Ge", "Ge", "Ge", "Ge", "Ge", "Ge", "Ge", "Ge", "Ge", "Ge", "Ge", "Ge", "Ge", "Ge", "Ge", "Ge", "Ge", "Ge", "Ge", "Ge", "Ge", "Ge", "Ge", "Ge", "Ge", "Ge", "Ge", "Ge", "Ge", "Ge", "Ge", "Ge", "Ge", "Ge", "Ge", "Ge", "Ge", "Ge", "Ge", "Ge", "Ge", "Ge", "Ge", "Ge", "Ge", "Ge", "Ge", "Ge", "Ge", "Ge", "Ge", "Ge", "Ge", "Ge", "Ge", "Ge", "Ge", "Ge", "Mg", "Mg", "Er", "Ge", "Ge", "Ge", "Ge", "Ge", "Ge", "Ge", "Ge", "Er", "Ge", "Er", "Er", "Ge", "Ge", "Ge", "Er", "Ge", "Er", "Ge", "Ge", "Ge", "Ge", "Mg", "Ge", "Ge", "Ge", "Er", "Er", "Er", "Mg", "Er", "Mg", "Mg", "Mg", "Mg", "Mg", "Mg", "Mg", "Mg", "Mg", "Mg", "Mg", "Mg", "Er", "Er", "Er", "Er", "Mg", "Mg", "Mg", "Mg", "Er", "Er", "Er", "Er", "Mg", "Mg", "Mg", "Mg", "Mg", "Mg", "Mg", "Mg"], "cartesian_positions_angstrom": [[-19.538, -0.122, -18.367], [-9.483, 2.733, -18.17], [-9.475, 5.634, -18.213], [-19.534, 2.654, -17.886], [-14.648, 4.077, -17.483], [-2.472, 1.268, -17.383], [-12.511, 1.438, -17.254], [-4.521, 4.202, -17.271], [-16.529, 1.143, -17.32], [-6.828, 1.451, -16.748], [-7.549, 4.302, -16.715], [-17.382, 4.05, -16.772], [-1.541, 4.267, -16.528], [-9.978, 1.238, -15.867], [-12.765, 3.969, -15.585], [-14.373, 0.361, -15.469], [-4.248, 2.169, -15.469], [-18.241, 2.325, -15.117], [-9.957, 4.026, -14.963], [-19.378, 5.267, -15.0], [-0.756, 2.307, -15.157], [-15.503, 3.296, -14.532], [-6.012, 4.285, -14.287], [-2.646, 0.407, -13.801], [-5.85, 1.345, -13.84], [-12.11, 1.275, -13.778], [-8.494, 1.056, -13.678], [-15.392, 0.806, -13.255], [-18.2, 3.054, -12.4], [-0.287, 4.683, -12.363], [-11.86, 4.372, -12.267], [-1.918, 2.799, -12.237], [-8.107, 4.34, -12.174], [-9.985, 2.74, -12.096], [-3.978, 4.202, -12.095], [-13.92, 2.844, -12.015], [-15.866, 4.442, -11.966], [-6.025, 2.847, -11.84], [-18.082, 1.519, -10.22], [-20.037, 5.683, -10.114], [-1.93, 1.484, -10.075], [-12.019, 5.633, -10.067], [-3.928, 5.677, -10.095], [-8.047, 5.656, -10.056], [-10.036, 1.418, -10.008], [-14.007, 1.441, -9.979], [-16.078, 0.095, -9.927], [-6.001, 1.342, -9.941], [-18.077, 2.79, -8.086], [0.016, 4.273, -8.069], [-1.992, 2.855, -8.03], [-12.028, 4.267, -8.021], [-3.985, 4.281, -8.047], [-8.023, 4.246, -8.032], [-5.999, 2.855, -8.007], [-16.077, 4.239, -8.008], [-10.032, 2.848, -8.009], [-14.031, 2.87, -7.994], [-14.047, 1.419, -6.02], [-10.033, 1.419, -6.02], [-6.02, 1.419, -6.02], [-2.007, 1.419, -6.02], [-18.06, 1.419, -6.02], [-12.04, 0.0, -6.02], [-8.027, 0.0, -6.02], [-4.013, 0.0, -6.02], [0.0, 0.0, -6.02], [-16.053, 0.0, -6.02], [-12.04, 4.257, -4.013], [-8.027, 4.257, -4.013], [-4.013, 4.257, -4.013], [0.0, 4.257, -4.013], [-16.053, 4.257, -4.013], [-10.033, 2.838, -4.013], [-6.02, 2.838, -4.013], [-2.007, 2.838, -4.013], [-18.06, 2.838, -4.013], [-14.047, 2.838, -4.013], [-10.033, 1.419, -2.007], [-6.02, 1.419, -2.007], [-2.007, 1.419, -2.007], [-18.06, 1.419, -2.007], [-14.047, 1.419, -2.007], [-8.027, 0.0, -2.007], [-4.013, 0.0, -2.007], [0.0, 0.0, -2.007], [-16.053, 0.0, -2.007], [-12.04, 0.0, -2.007], [-8.027, 4.257, 0.0], [-4.013, 4.257, 0.0], [0.0, 4.257, 0.0], [-16.053, 4.257, 0.0], [-12.04, 4.257, 0.0], [-6.02, 2.838, 0.0], [-2.007, 2.838, 0.0], [-18.06, 2.838, 0.0], [-14.047, 2.838, 0.0], [-10.033, 2.838, 0.0], [-6.02, 1.419, 2.007], [-2.007, 1.419, 2.007], [-18.06, 1.419, 2.007], [-14.047, 1.419, 2.007], [-10.033, 1.419, 2.007], [-4.013, 0.0, 2.007], [0.0, 0.0, 2.007], [-16.053, 0.0, 2.007], [-12.04, 0.0, 2.007], [-8.027, 0.0, 2.007], [-4.013, 4.257, 4.013], [0.0, 4.257, 4.013], [-16.053, 4.257, 4.013], [-12.04, 4.257, 4.013], [-8.027, 4.257, 4.013], [-2.007, 2.838, 4.013], [-18.06, 2.838, 4.013], [-14.047, 2.838, 4.013], [-10.033, 2.838, 4.013], [-6.02, 2.838, 4.013], [-2.007, 1.419, 6.02], [-18.06, 1.419, 6.02], [-14.047, 1.419, 6.02], [-10.033, 1.419, 6.02], [-6.02, 1.419, 6.02], [0.0, 0.0, 6.02], [-16.053, 0.0, 6.02], [-12.04, 0.0, 6.02], [-8.027, 0.0, 6.02], [-4.013, 0.0, 6.02], [-16.124, 4.22, 7.965], [-11.813, 4.402, 8.111], [-18.118, 2.786, 8.066], [-6.037, 2.861, 8.04], [-13.933, 3.003, 8.038], [-8.123, 4.225, 8.05], [-0.102, 4.214, 8.129], [-2.091, 2.724, 8.075], [-10.043, 2.63, 8.204], [-4.005, 4.33, 8.119], [-13.785, 0.296, 8.778], [-3.104, 0.756, 9.788], [-10.911, 0.886, 10.412], [-16.016, 5.584, 10.034], [-8.054, 5.475, 10.184], [-17.782, 1.724, 10.281], [-6.098, 1.228, 9.981], [-2.39, 3.411, 10.775], [-0.604, 5.299, 10.446], [-13.597, 2.304, 10.587], [-11.808, 3.834, 11.338], [-5.398, 4.032, 10.984], [-15.923, 3.273, 11.072], [-9.1, 3.751, 12.227], [-18.174, 5.26, 12.123], [-4.79, 0.943, 12.252], [-2.883, 3.703, 13.277], [-0.437, 3.552, 12.587], [-13.976, 5.493, 12.415], [-9.96, 1.094, 13.114], [-1.754, 0.901, 12.913], [-6.58, 2.619, 13.24], [-16.228, 1.218, 13.482], [-16.101, 3.75, 13.521], [-12.194, 2.304, 13.507], [-6.384, 5.28, 14.265], [-9.231, 5.122, 14.778], [-19.62, 5.494, 14.7], [-3.592, 5.46, 14.854], [-18.563, 2.523, 14.746], [-4.539, 2.463, 15.206], [-8.408, 2.334, 15.39], [-16.77, 5.361, 15.478], [-14.46, 2.387, 15.37], [-1.466, 3.875, 15.893], [-11.437, 0.966, 16.028], [-11.469, 3.769, 15.995], [-1.465, 1.097, 16.324], [-8.981, 5.246, 17.389], [-19.036, 5.212, 17.33], [-13.904, 5.226, 17.204], [-3.927, 5.147, 17.424], [-16.464, 3.753, 18.017], [-6.479, 3.733, 17.968], [-16.416, 0.957, 18.196], [-6.413, 0.972, 17.988], [-13.314, 2.395, 18.914], [-3.289, 2.335, 18.941], [-9.562, 2.387, 18.937], [-19.641, 2.38, 18.915], [-11.486, 5.217, 18.984], [-1.414, 5.224, 18.986], [-16.504, 2.448, 20.692], [-6.49, 2.339, 20.637], [-14.546, 5.252, 20.735], [-4.644, 5.153, 20.661], [-18.358, 5.273, 20.767], [-8.309, 5.207, 20.692], [-11.414, 3.843, 21.619], [-1.431, 3.846, 21.565], [-11.44, 0.948, 21.61], [-1.355, 0.95, 21.55], [-8.94, 2.357, 22.357], [-18.955, 2.47, 22.515], [-13.928, 2.407, 22.341], [-3.962, 2.292, 22.2]]}}], "notes_on_the_results": {"notes": ["at hole barriers under 0.02 eV the Fermi level is inside r²SCAN's own valence band, whose holes may hold the barrier up", "in its cell the two crystals have mixed, so the interface isn't abrupt: the barrier there is that of the mixed layer found, and not of the contact's own crystal and face, and the interface energy includes the heat of that reaction, as far as this thin cell and short search let it go", "the search could add or remove atoms at the chemical potentials given, as if from a reservoir, and the interface energy includes what that gained; had the two crystals been their only source, with pure elements left over, the same cells would give −1.17 J/m², or less if those elements reacted in turn"]}, "run_times": ["structure search with the learned potential PET-MAD, 2 runs (204 to 214 atoms): 902 to 903 s each on 16 vCPUs (AMD EPYC).", "r²SCAN relaxation in our DFT code (204 atoms): 274 s on 60 vCPUs (AMD EPYC).", "r²SCAN single point in our DFT code (204 atoms): 1,032 s on 60 vCPUs (AMD EPYC)."]}